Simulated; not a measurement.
{"formula": "Li2Ag2ZnF6", "space_group": "C2/m", "property": "band gap", "method": {"name": "HSE06, without phonons or spin–orbit coupling, but for the values that name the coupling", "program": "dft", "known_error": "In our tests on 80 compounds of Cu or Ag, HSE06 missed the measured gap by 0.35 eV on average, and was usually too narrow."}, "notes": ["Coordinates of k are in the reciprocal axes of the conventional cell."], "structure": {"cell": {"a": 5.154, "b": 8.856, "c": 6.063, "beta": 107.94}, "sites": [["Li", "4g", 0, 0.3354, 0], ["Ag", "4h", 0, 0.1709, 0.5], ["Zn", "2a", 0, 0, 0], ["F", "4i", 0.2624, 0, 0.8131], ["F", "8j", 0.2285, 0.1698, 0.1877]], "relaxed_in": "r²SCAN", "starting_structure": "a calculated one from the Alexandria database"}, "values": {"band_gap_eV": 3.81, "gap_type": "indirect", "valence_top_at": "zone-boundary point k = (0.5, 0.5, −0.5)", "conduction_bottom_at": "Γ", "least_direct_gap_eV": 3.99, "least_direct_gap_at": "Γ", "band_gap_with_spin_orbit_eV": 3.76}, "ground_state": {"method": "r²SCAN", "program": "dft", "energy_above_hull_meV_per_atom": 30, "band_gap_eV": 2.32, "magnetic_order": "none"}, "notes_on_the_results": {"notes": ["The gap with spin–orbit coupling is HSE06's, less the 0.05 eV that the coupling takes from the gap in r²SCAN on this structure."]}, "run_times": {"this_property": ["HSE06 single point with band energies (11 atoms, 63 k-points, bands at 5 k-points): 14 s on 16 vCPUs (Intel Xeon).", "r²SCAN+SOC single point with band energies (11 atoms, 63 k-points, with a search for the band edges over many further k-points): 20 s on 16 vCPUs (Intel Xeon).", "Together these used 9.1 vCPU-minutes.", "Of these, the runs added for a study of the band edges with spin–orbit coupling (methods run: r²SCAN+SOC) used 5.3 vCPU-minutes.", "A calculation may also rest on runs that weren't added for it."]}}